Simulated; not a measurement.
{"formula": "Ag2CdSnSeS3", "space_group": "Cm", "property": "Mössbauer parameters", "of": {"nucleus": "119Sn"}, "method": {"name": "r²SCAN+rVV10", "program": "dft", "known_error": "In our tests its isomer shifts missed 27 measured ones by 0.12 mm/s on average, and its splittings were typically a quarter off, and too large for tin(II)."}, "notes": ["The parameters are for atoms at rest. The splitting has the sign of eQVzz, for the excited nucleus's tabulated quadrupole moment Q of −132 mb (Stone, IAEA, INDC(NDS)-0833, 2021).", "The isomer shift is against CaSnO₃ or SnO₂, from the density at the nucleus by a straight line that is fitted to measured shifts. How well it ranks similar crystals hasn't been tested.", "Spin–orbit coupling is left out, which can move the gradients at and beside Sn. In our tests it moved some heavy elements' by next to nothing, and Bi's in Bi₂Se₃ by over half.", "The remaining notes are on the crystal's structure and ground state.", "r²SCAN+rVV10 puts Cu's and Ag's filled d levels too high, so such a compound's gap is typically 0.6 to 1.1 eV too narrow, and can close."], "structure": {"cell": {"a": 8.213, "b": 8.09, "c": 7.253, "beta": 124.15}, "sites": [["Ag", "4b", 0, 0.2294, 0], ["Cd", "2a", 0.4847, 0, 0.4809], ["Sn", "2a", 0.9853, 0, 0.4857], ["Se", "2a", 0.3577, 0, 0.7452], ["S", "2a", 0.8602, 0, 0.718], ["S", "4b", 0.3681, 0.2611, 0.2418]], "relaxed_in": "r²SCAN+rVV10", "starting_structure": "a calculated one from the Open Quantum Materials Database"}, "values": {"sites": {"Sn": {"isomer_shift_mm_per_s": 1.48, "quadrupole_splitting_mm_per_s": 0.06, "Vzz_1e21_V_per_m2": -0.69, "asymmetry": 0.39, "Vzz_axis": "at 55° to its shortest bond (to S)"}}}, "ground_state": {"method": "r²SCAN+rVV10", "program": "dft", "energy_above_hull_meV_per_atom": 23, "magnetic_order": "none"}, "notes_on_the_results": {"notes": ["By Löwdin's projections, Sn's valence shell holds 1.21 s and 1.98 p electrons, of which the p orbital along the axis of Vzz holds 0.68 electrons, and the two across it 0.65 each on average. These counts move charge from anions to cations, so they compare only between sites with like neighbours, and to about 0.03 electron. So small an imbalance says little about the gradient. In a few test crystals an s electron was worth about +3.6 mm/s of shift, and a p electron −0.4."]}, "run_times": {"this_property": ["r²SCAN+rVV10 single point with electric field gradients (8 atoms, 180 k-points): 34 s on 4 vCPUs (Intel Xeon).", "r²SCAN+rVV10 single point (8 atoms, 180 k-points): 26 s on 4 vCPUs (AMD EPYC).", "Together these used 4.0 vCPU-minutes."]}}